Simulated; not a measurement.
{"formula": "SrCaMnRuO6", "space_group": "P2_1", "property": "band gap", "method": {"name": "HSE06, without phonons or spin–orbit coupling", "program": "dft", "known_error": "In our tests on 44 magnetic insulators of 3d metals, HSE06 missed the measured gap, mostly an edge of absorption, by 0.7 eV on average, and was usually too wide."}, "notes": ["Those differ slightly, which adds to the error of any difference between the runs, and can by itself fail a check.", "The least direct gap is taken within one spin.", "HSE06's band edges were sought on its k-mesh, at points where the ground state's bands lie at or near their edges, and where its own levels pointed to a narrower gap. So a place that symmetry doesn't fix is usually taken from those bands, and is only rough.", "An atomic sphere holds only a third to three quarters of a 4d or 5d ion's spin.", "Coordinates of k are in the reciprocal axes of the conventional cell.", "The remaining notes are on the crystal's structure and ground state.", "r²SCAN+U can choose the wrong magnetic order, or give one to a crystal that really has none."], "caution": "Some of these results are doubtful; see the notes after them.", "values": {"band_gap_eV": 0.16, "gap_type": "indirect", "valence_top_at": "zone-boundary point k = (0.5, 0, −0.5)", "conduction_bottom_at": "Γ", "least_direct_gap_eV": 0.85, "least_direct_gap_at": "near k = (0.43, 0, −0.06)", "sizes_of_the_largest_moments_within_atomic_spheres_μB": {"Mn": 3.23, "Ru": 1.54, "O": 0.12}}, "structure": {"cell": {"a": 5.506, "b": 5.547, "c": 7.593, "beta": 90.4}, "sites": [["Sr", "2a", 0.2451, 0, 0.0001], ["Ca", "2a", 0.2582, 0.0729, 0.4997], ["Mn", "2a", 0.2481, 0.5308, 0.7462], ["Ru", "2a", 0.2483, 0.5302, 0.2548], ["O", "2a", 0.0278, 0.2425, 0.7801], ["O", "2a", 0.0401, 0.2506, 0.2209], ["O", "2a", 0.1685, 0.5085, 0.5043], ["O", "2a", 0.3104, 0.5381, 0.9966], ["O", "2a", 0.461, 0.8085, 0.2966], ["O", "2a", 0.4704, 0.8179, 0.704]], "relaxed_in": "r²SCAN+U (U = 1.7 eV on Mn)", "starting_structure": "a calculated one from the Materials Project"}, "ground_state": {"method": "r²SCAN+U", "program": "dft", "energy_above_hull_meV_per_atom": 19, "band_gap_eV": 0.0, "magnetic_order": "ferrimagnetic"}, "notes_on_the_results": {"notes": ["Both edges belong to the majority spin.", "HSE06 can hold up moments and open a false gap in a compound of a 4d or 5d metal that is really a metal, as many ruthenates and molybdates are.", "The remaining notes are on the crystal's structure and ground state.", "The crystal comes out as a metal with its U, which suits insulators: a U favours moments, and an order of charges or orbitals that would open a gap can be missed.", "The ground state leaves out spin–orbit coupling, which is strong on Ru, and can change or remove the moments, and with them the order and any gap."]}, "run_times": {"this_property": ["HSE06 single point with band energies, 5 runs (20 atoms, 64 k-points, spin-polarised): from 2.1 min (bands at 5 k-points) to 3.0 min (bands at 10 k-points) on 16 vCPUs (AMD EPYC), summing to 13 min.", "PBEsol+U single point, 6 runs (20 atoms, 12 k-points, spin-polarised): 10 to 20 s each on 4 vCPUs (AMD EPYC), summing to 1.7 min.", "PBEsol+U search for the lowest filling of the orbitals (20 atoms, 12 k-points, spin-polarised, light settings): 28 s on 4 vCPUs (AMD EPYC).", "HSE06 single point with band energies (20 atoms, 64 k-points, bands at 3 k-points, spin-polarised): 11 min on 16 vCPUs (AMD EPYC).", "Together these used 6.5 vCPU-hours."]}}